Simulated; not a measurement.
{"formula": "Ba2BN2F", "space_group": "Pnma", "property": "point defect", "of": {"defect": "Be on B's site"}, "method": {"name": "DD-RSH-CAM supercell at one k-point, with the atoms held where r²SCAN left them after a search in PBEsol, and corrected for its size", "program": "VASP 6.6.1, with our DFT code for the band gap and the permittivities, and pydefect 0.10.1 for the correction", "known_error": "Four deep acceptors' levels were 0.4 to 1.2 eV deeper than measured."}, "notes": ["Charges from +1 to −1 were calculated, in a supercell of 72 atoms whose images lie 10.5 Å apart. There, at one mean-value k-point, away from Γ, VASP relaxed nine defect structures with PBEsol, and then, with r²SCAN, the best at each charge that the defect held. A relaxation stops, often at its first step in the second functional, once it is predicted to gain under 4 meV more in the first or 8 meV in the second, and that gain is counted. One that runs out of steps may have up to 50 meV left. The size correction (after Kumagai and Oba) uses a static permittivity of 12.8 to 13.0 by axis.", "Only the nearest neighbours are listed, so longer bonds may be left out.", "In our tests on seven alkali halides, DD-RSH-CAM's gap was within 0.45 eV of the measured one in five, and 0.8 and 1.3 eV too wide in the two fluorides. So this gap may be too wide, and levels may lie nearer one edge or both than is given.", "The remaining notes are on the crystal's structure and ground state.", "The gap in r²SCAN is typically 20 to 30% too narrow, by our tests."], "caution": "Some of these results are doubtful; see the notes after them.", "values": {"host_band_gap_eV": 4.84, "stable_charges": [0, -1], "transition_levels": [{"charges": "0/-1", "above_valence_band_eV": 1.85, "below_conduction_band_eV": 2.98}]}, "structure": {"cell": {"a": 10.607, "b": 4.192, "c": 10.536}, "sites": [["Ba", "4c", 0.0287, 0.25, 0.1654], ["Ba", "4c", 0.1777, 0.25, 0.5144], ["B", "4c", 0.2226, 0.25, 0.8299], ["N", "4c", 0.1422, 0.25, 0.9293], ["N", "4c", 0.3111, 0.25, 0.7397], ["F", "4c", 0.4495, 0.25, 0.0949]], "relaxed_in": "r²SCAN", "starting_structure": "a guess, made by putting other elements into another crystal's structure, and relaxing or resizing it with learned potentials"}, "ground_state": {"method": "r²SCAN", "program": "our DFT code", "energy_above_hull_meV_per_atom": 0, "magnetic_order": "none"}, "notes_on_the_results": {"notes": ["VASP then ran DD-RSH-CAM on two of the defect's structures and on the perfect cell, with the atoms held. Those are the states that were stable in r²SCAN or might become so, and the hybrid hasn't tested any other charge. The valence-band top is the perfect cell's highest level, moved by r²SCAN's step from its k-point to the true top, and the gap of 4.8 eV is DD-RSH-CAM's by our DFT code. DD-RSH-CAM's share of exact exchange falls from 100% at short range to 28% at long range, which is the inverse of the crystal's electronic permittivity, and is half way between at 0.4 Å.", "As the Fermi level rises through the gap, the defect's charge goes from 0 to −1. (0/−1) lies 1.85 eV above the valence-band top and 2.98 eV below the conduction-band bottom. No positive state was found to be stable in the gap.", "Counting from the valence-band top, the study from r²SCAN's energies, in HSE06's gap of 3.7 eV, has (0/−1) at 1.01 eV. That puts (0/−1) 2.68 eV below HSE06's conduction-band bottom.", "At a charge of −1, it has 2 N at 1.50 to 1.52 Å, where B had 2 N at 1.34 Å. At a charge of 0, with one unpaired electron and 61% of the atoms' spin on one N, it has 2 N at 1.50 Å, where B had 2 N at 1.34 Å.", "At a charge of 0, DD-RSH-CAM leaves a force of 0.9 eV/Å, net of any in the perfect cell, on an atom, so that state might gain up to some tenths of an eV by relaxing."]}, "run_times": {"this_property": ["Our DFT code, r²SCAN DFPT permittivity and Born charges with their ground state (24 atoms, 32 k-points, further k-points of its own for the field's response): 25 s on 16 vCPUs (AMD EPYC).", "Our DFT code, RPA@r²SCAN dielectric matrix at one q-point with its ground state (24 atoms, 2 k-points, 1,954 empty bands, 150 eV screening cutoff): 1.8 min on 16 vCPUs (Intel Xeon).", "Our DFT code, DD-RSH-CAM single point (24 atoms, 32 k-points): 2.0 min on 32 vCPUs (Intel Xeon).", "Our DFT code, DD-RSH-CAM's screened stand-in single point with band energies (24 atoms, 32 k-points, bands at 1 k-point): 3.0 min on 32 vCPUs (Intel Xeon).", "Our DFT code, r²SCAN single point (24 atoms, 24 k-points): 17 s on 4 vCPUs (AMD EPYC).", "Our DFT code, HSE06 single point with band energies (24 atoms, 32 k-points, bands at 1 k-point): 1.7 min on 32 vCPUs (AMD EPYC).", "Our DFT code, r²SCAN single point with band energies (24 atoms, 63 k-points, bands at 4 k-points): 26 s on 4 vCPUs (AMD EPYC).", "Our DFT code, r²SCAN DFPT Γ-point phonons, permittivity and Born charges with their ground state (24 atoms, 32 k-points, further k-points of its own for the field's response): 66 s on 16 vCPUs (AMD EPYC).", "pydefect, finite-size charge corrections, 10 runs: 2 to 5 s each on 4 vCPUs (AMD EPYC), summing to 23 s.", "Its runs, timed or not, include those on the perfect crystal, and the semilocal search for the defect's structures."]}}